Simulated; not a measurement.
{"formula": "TlAlBr4", "space_group": "P2/c", "property": "relaxed structure and formation energy", "method": {"name": "r²SCAN+rVV10", "program": "our DFT code", "known_error": "On compounds with a large volume per atom in our tests, it missed measured formation enthalpies by 0.06 eV per atom and volumes by 1.7% on average. Its competing phases and elements may have used any of our builds. Put on one zero, their energies agreed within 0.13 meV per atom in nine of ten, but about one magnetic run in fifty ended in another state."}, "notes": ["A learned potential took the relaxation's first steps, and DFT finished it. No distortion of lower symmetry was looked for, except any that an order of spins or orbitals brings, so the crystal may be unstable against one.", "The values with spin–orbit coupling rest on a further run, with no atom moved. All the others leave it out. In our tests on six compounds, our DFT code and VASP differed by 0.01 eV per atom on average in the coupling's effect on the formation energy.", "The hull is built from a list of measured and predicted phases of these elements, in the same method. Most of those were relaxed by a learned potential and then loosely by DFT, which in a few left the potential's cell as it was.", "Without spin–orbit coupling, which lowers free atoms of Tl, Pb, Bi and Po, the cohesive energy is too high.", "A label such as Tl1 counts that element's sites, in the structure's order.", "The formation energy is relative to hcp Tl, fcc Al and solid Br₂.", "Without spin–orbit coupling, the gap in r²SCAN+rVV10 of a halide of Tl or Pb is typically about 10% too narrow.", "With spin–orbit coupling a gap in r²SCAN+rVV10 is usually too narrow, so it needn't be nearer the real one than the gap without."], "values": {"formation_energy_eV_per_atom": -1.209, "energy_above_hull_meV_per_atom": 0, "cohesive_energy_eV_per_atom": 3.21, "band_gap_eV": 4.41, "gap_is_direct": true, "least_direct_gap_eV": 4.41, "density_g_per_cm3": 4.6, "volume_Å3_per_atom": 33.18, "magnetic_order": "none", "formation_energy_with_spin_orbit_eV_per_atom": -1.175, "band_gap_with_spin_orbit_eV": 4.04, "least_direct_gap_with_spin_orbit_eV": 4.05, "dimensions_of_bonding": 3, "is_polar": false, "nearest_neighbours_Å": {"Al–Br": 2.3, "Tl–Br": 3.3}, "neighbours": {"Tl1": "8 Br (6 at 3.30 to 3.44 and 2 at 3.87 Å) [2 more Br at 4.32 Å]", "Tl2": "8 Br at 3.35 to 3.48 Å", "Al": "4 Br (1 at 2.30, 1 at 2.31 and 2 at 2.32 Å) [AlBr₄ tetrahedron]", "Br1, Br2 and Br3": "1 Al at 2.31 to 2.32 Å and 2 Tl at 3.30 to 3.48 Å", "Br4": "1 Al at 2.30 Å and 2 Tl at 3.45 and 3.87 Å"}, "lowest_mixture_of_other_formulas": [{"formula": "AlBr3", "space_group": "C2/m", "share_of_atoms": 0.667, "formation_energy_eV_per_atom": -1.246, "structure_is_by_analogy": true}, {"formula": "TlBr", "space_group": "Pm-3m", "share_of_atoms": 0.333, "formation_energy_eV_per_atom": -0.954, "structure_is_from": "the Materials Project"}], "energy_above_that_mixture_meV_per_atom": -60}, "structure": {"cell": {"a": 8.583, "b": 7.377, "c": 13.104, "beta": 106.31}, "sites": [["Tl", "2e", 0, 0.1061, 0.25], ["Tl", "2f", 0.5, 0.6372, 0.25], ["Al", "4g", 0.2885, 0.2162, 0.0468], ["Br", "4g", 0.1545, 0.4264, 0.123], ["Br", "4g", 0.2019, 0.2554, 0.864], ["Br", "4g", 0.2168, 0.0704, 0.5892], ["Br", "4g", 0.436, 0.2654, 0.3933]], "relaxed_in": "r²SCAN+rVV10", "before_relaxation": {"source": "a calculated one from the Materials Project", "space_group": "P2/c", "cell": {"a": 8.978, "b": 7.496, "c": 13.126, "beta": 105.3}, "sites": [["Tl", "2e", 0, 0.0967, 0.25], ["Tl", "2f", 0.5, 0.6249, 0.25], ["Al", "4g", 0.2847, 0.2161, 0.0463], ["Br", "4g", 0.1603, 0.4226, 0.1265], ["Br", "4g", 0.2029, 0.2535, 0.8647], ["Br", "4g", 0.2179, 0.0664, 0.5894], ["Br", "4g", 0.4532, 0.266, 0.3988]]}}, "notes_on_the_results": {"notes": ["Through its 8 Br, each Tl shares edges with 4 Tl and 2 Al, and corners with 4 Al. Through its 4 Br, Al shares edges with 2 Tl, and corners with 4 Tl.", "The AlBr₃ in the mixture lies 26 meV per atom below a measured form, which is in space group P2_1/c (COD 1557154).", "Another structure of this formula, one built by analogy with a form of TlAlI₄, in space group P2_1/c, lies 1 meV per atom above the crystal, which counts as a tie, and has nearly the same volume.", "No moments survive from a start with parallel spins.", "The band gap is direct, at Γ. The conduction bands are as low at a point near k = (0, 0, 0.33), to within 0.01 eV. Here k is in the reciprocal axes of the conventional cell."]}, "run_times": {"relaxation_and_ground_state": ["The learned potential PET-MAD, first guess at the structure, which DFT may not use (24 atoms): 10 s on 4 vCPUs (AMD EPYC).", "Our DFT code, r²SCAN+rVV10 single point (24 atoms, 12 k-points, spin-polarised): 9 s on 16 vCPUs (AMD EPYC).", "Our DFT code, r²SCAN+rVV10 single point (24 atoms, 12 k-points): 14 s on 4 vCPUs (AMD EPYC).", "Our DFT code, r²SCAN+rVV10 relaxation, 2 runs (24 atoms): 13 s (60 k-points, 2 steps) and 20 s (12 k-points, 8 steps) on 16 vCPUs (AMD EPYC).", "Our DFT code, r²SCAN+rVV10 single point with band energies, 2 runs (24 atoms, 12 k-points): 11 s (bands at 16 k-points) and 17 s (bands at 59 k-points) on 16 vCPUs (AMD EPYC).", "Our DFT code, r²SCAN+rVV10+SOC single point with band energies, 2 runs (24 atoms, 12 k-points): 20 s (with a search for the band edges over many further k-points) and 25 s (bands at 15 k-points) on 16 vCPUs (AMD EPYC).", "Together these used 32 vCPU-minutes."]}}